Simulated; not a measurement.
{"reaction": "NiCl → Ni + Cl", "what": "Loss of Cl from nickel monochloride as a radical, in the gas", "about": "Each species is calculated as one uncharged molecule in vacuum, in its lowest form found, whatever its form in a real solid, liquid or vapour. Molecules are chosen to fill series, and some have never been made.", "series": ["Loss of Cl from MCl as a radical, in the gas", "Loss of X from NiX as a radical, in the gas"], "method": {"program": "The DFT code, in Gaussian basis sets, with all electrons and scalar relativity (X2C).", "structures": "Shapes, conformers and spins were searched with the learned potential OrbMol-v2. The lowest few of each spin were then relaxed in PBE0-D3(BJ), which also gave the harmonic vibrations. That used x2c-TZVPPall on C and H, and the energies' basis on other atoms.", "energies": "Single points on those structures, each with a search for lower electronic states, in x2c-TZVPPall (quadruple zeta from K on) with added diffuse functions, and with no counterpoise correction. Open shells are unrestricted, and so is a singlet where that lowers it. Each species has the spin that is lowest in ωB97M-V, which is the main method. ωB97M(2) is a double hybrid. Its second-order term can fail badly for a partly filled d shell, above all in the first row.", "CCSD(T)": "On restricted Hartree–Fock orbitals, in x2c-TZVPPall, plus MP2's change on going to x2c-QZVPPall with added diffuse functions. Hf to Hg instead have cc-pwCVTZ-PP and cc-pwCVQZ-PP, with core potentials. The valence is correlated, with any shells just under it, and the rest is frozen. It isn't extrapolated to a complete basis.", "thermal_terms": "An ideal gas at 1 bar, of rigid rotors with PBE0-D3(BJ)'s unscaled harmonic vibrations. The entropy of modes under about 100 cm⁻¹ is damped by Grimme's formula. Only one conformer counts, so entropies and free energies of floppy molecules are rough. All the methods share these terms, and the spin–orbit shift.", "charges_and_bond_orders": "Intrinsic charges and spin populations come from the DFT code's own form of intrinsic atomic orbitals, and bond orders are Wiberg–Mayer indices in similar orbitals.", "spin_orbit_coupling": "Only degenerate radicals' first-order lowering is counted, from their PBE0 orbitals, or for a free atom from the DFT code's built-in PBE atom."}, "check_against_measurements": "On 30 measured transition metals' bond enthalpies (nearly all to F, Cl or methyl, and none of them to Zr or Hf), ωB97M-V is off by a mean of 18 kJ/mol (4.8%), and passes the marks that were set beforehand. Its changes between like molecules are 23% off, and 47 of the 49 clear ones have the right sign. The other methods' mean errors are PBE0-D3(BJ) 3.7%, r²SCAN-D4 6.2%, ωB97M(2) 5.3%, CCSD(T) 3.8% on 25. CCSD(T)'s leaves out 1 case with a free Cu atom or opposed spins, withheld by a rule made after this check showed that such values can be far off.", "check_of_the_search": "Of 139 random reactions that were searched again, with 2.5 times the effort and other random starts, 0 of 263 species and 2 of 32 saddles came out over 4 kJ/mol lower. The largest fall in a barrier was 41 kJ/mol (13%). The reaction enthalpies moved by a mean of 0.1 kJ/mol (0.04%). That leaves out 1 whose repeat hadn't ended.", "doubts": ["Some of these results are doubtful; see the notes after them."], "products_less_reactants": {"enthalpy_at_298_K_kJ_per_mol": {"ωB97M-V": 374.0, "PBE0-D3(BJ)": 365.7, "r²SCAN-D4": 371.8, "ωB97M(2)": 399.7, "CCSD(T)": 341.6}, "agreement": "The 5 values agree on its sign. They span 58 kJ/mol, or 16% of ωB97M-V's.", "its_parts_kJ_per_mol": {"ωB97M-V electronic energy": 376.9, "spin–orbit shift": -3.4, "PBE0-D3(BJ) zero-point energy": -2.5, "heating to 298 K": 3.1}, "PBE0-D3(BJ)_entropy_at_298_K_J_per_mol_K": 99, "ωB97M-V_Gibbs_energy_at_1_bar_kJ_per_mol": {"298 K": 344, "500 K": 324, "700 K": 303}, "D3(BJ)_dispersion's_part_of_PBE0's_value_kJ_per_mol": 2.8}, "the_broken_bond_in_PBE0-D3(BJ)": {"ligand": "Cl", "distances_Å": {"Ni–Cl": 2.056}, "bond_order": 0.73, "relaxed_force_constant_N_per_m": 236, "ligand's_intrinsic_charge_e": -0.58, "ligand's_Bader_charge_e": -0.56, "electronic_energy_to_part_the_unrelaxed_fragments_kJ_per_mol": 368, "their_relaxation_afterwards_kJ_per_mol": {"the rest": 0, "the ligand": 0}}, "ceilings_on_the_rate": {"method": "A rough ceiling, as no path was searched: the equilibrium constant, times the rate at which the two products would rejoin if every collision of hard spheres 5 Å across did so, and at most kT/h. A barrier to rejoining, a change of spin or the need to line up makes the real rate lower, perhaps by powers of ten. It's the forward rate alone, in the high-pressure limit, so a small molecule at a reactor's pressure can be far slower, and a surface far faster. The rates aren't checked against measurements, and an error of 10 kJ/mol changes one 8-fold at 300 °C. The methods share their entropies, whose error can be tenfold too, and isn't in the spread.", "200 °C": {"log10_of_the_rate_per_s": {"ωB97M-V": -26.1, "PBE0-D3(BJ)": -25.2, "r²SCAN-D4": -25.9, "ωB97M(2)": -29.0, "CCSD(T)": -22.6}, "spread_across_methods_in_powers_of_ten": 6.4, "in_ωB97M-V": {"set_by": "the products' parting", "ΔH_kJ_per_mol": 375, "log10_of_the_prefactor_of_exp(−ΔH/RT)_per_s": 15.3}}, "300 °C": {"log10_of_the_rate_per_s": {"ωB97M-V": -19.0, "PBE0-D3(BJ)": -18.2, "r²SCAN-D4": -18.8, "ωB97M(2)": -21.3, "CCSD(T)": -16.0}, "spread_across_methods_in_powers_of_ten": 5.3, "in_ωB97M-V": {"set_by": "the products' parting", "ΔH_kJ_per_mol": 376, "log10_of_the_prefactor_of_exp(−ΔH/RT)_per_s": 15.3}}, "400 °C": {"log10_of_the_rate_per_s": {"ωB97M-V": -13.9, "PBE0-D3(BJ)": -13.2, "r²SCAN-D4": -13.7, "ωB97M(2)": -15.9, "CCSD(T)": -11.4}, "spread_across_methods_in_powers_of_ten": 4.5, "in_ωB97M-V": {"set_by": "the products' parting", "ΔH_kJ_per_mol": 377, "log10_of_the_prefactor_of_exp(−ΔH/RT)_per_s": 15.4}}}, "species": [{"species": "NiCl", "name": "nickel monochloride", "formula": "ClNi", "spin": "doublet", "⟨S²⟩_in_ωB97M-V": 0.777, "spins_tried": ["doublet", "quartet"], "starts_relaxed": {"by the learned potential": 14, "by DFT, until clearly higher": 2}, "in_PBE0-D3(BJ)": {"bonds_to_the_centre": [{"ligand": "Cl", "count": 1, "distances_Å": {"Ni–Cl": 2.056}, "bond_order": 0.73, "relaxed_force_constant_N_per_m": 236, "ligand's_intrinsic_charge_e": -0.58}], "centre's_charge_e": {"intrinsic": 0.58, "Bader": 0.56}, "centre's_intrinsic_spin_population": 0.99, "dipole_moment_D": 4.74, "highest_filled_level_eV": -6.7, "orbital_gap_eV": 3.69, "zero_point_energy_kJ_per_mol": 2.5, "entropy_at_298_K_J_per_mol_K": 242, "strongest_harmonic_infrared_bands_[cm⁻¹,km/mol]": [[426, 21]], "atoms_Å": "Ni 0.000 0.000 0.000; Cl -1.103 -1.710 -0.293"}}, {"species": "Ni", "name": "nickel atom", "formula": "Ni", "spin": "triplet", "⟨S²⟩_in_ωB97M-V": 2.003, "spins_tried": ["singlet", "triplet"], "electronic_energies_of_other_low_spins_over_this_one_kJ_per_mol": {"broken-symmetry singlet (a mixture of spins, with ⟨S²⟩ = 1.00 in ωB97M-V)": {"ωB97M-V": 23.7, "PBE0-D3(BJ)": 16.1, "r²SCAN-D4": 34.2, "ωB97M(2)": -5.8}}, "in_PBE0-D3(BJ)": {"centre's_intrinsic_spin_population": 2.0, "dipole_moment_D": 0.0, "highest_filled_level_eV": -5.44, "orbital_gap_eV": 2.81, "zero_point_energy_kJ_per_mol": 0.0, "entropy_at_298_K_J_per_mol_K": 176, "atoms_Å": "Ni 0.000 0.000 0.000"}}, {"species": "Cl", "name": "chlorine atom", "formula": "Cl", "smiles": "[Cl]", "spin": "doublet", "⟨S²⟩_in_ωB97M-V": 0.752}], "notes_on_the_results": {"doubts": ["ωB97M-V's reaction energy is 32 kJ/mol above CCSD(T)'s 344 (both electronic), so the main value is unsure.", "The methods disagree on the spin of Ni: the broken-symmetry singlet (a mixture of spins, with ⟨S²⟩ = 1.00 in ωB97M-V) is lower in ωB97M(2). Every value is for the triplet.", "CCSD(T) is unsure for NiCl, whose T1 diagnostic is 0.046."]}, "run_times": ["search over shapes, conformers and spins, with the learned potential OrbMol-v2 (2 atoms): 10 s on 4 vCPUs (AMD EPYC).", "PBE0-D3(BJ) relaxations and vibrations, in the DFT code, 3 runs (1 to 2 atoms): 5 to 92 s each on 4 vCPUs (AMD EPYC, Intel Xeon).", "single points in four functionals, with PBE0's charges and bond orders, in the DFT code, 4 runs (1 to 2 atoms): 7 to 85 s each on 4 vCPUs (AMD EPYC, Intel Xeon).", "CCSD(T) in a triple-zeta basis, and MP2 in a quadruple-zeta one, in the DFT code, 3 runs (1 to 2 atoms): 4 to 48 s each on 4 vCPUs (AMD EPYC).", "PBE0-D3(BJ) single points of the two unrelaxed fragments, in the DFT code (1 atoms): 5 s on 4 vCPUs (AMD EPYC)."]}